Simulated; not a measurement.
{"formula": "SrNiF6", "space_group": "R-3m", "property": "point defect", "of": {"defect": "Ni on Sr's site"}, "method": {"name": "r²SCAN supercell at one k-point, searched from several starting structures in PBEsol, corrected for its size, and set against HSE06's band edges", "program": "VASP 6.6.1, with our DFT code for the band edges and the permittivity, and pydefect 0.10.1 for the correction"}, "notes": ["Charges from +4 to −2 were calculated, in a supercell of 72 atoms whose images lie 9.7 Å apart. There, at one mean-value k-point, away from Γ, VASP relaxed 42 defect structures with PBEsol, and then, with r²SCAN, the best at each charge that the defect held. A relaxation stops, often at its first step in the second functional, once it is predicted to gain under 4 meV more in the first or 8 meV in the second, and that gain is counted. One that runs out of steps may have up to 50 meV left. The size correction (after Kumagai and Oba) uses a static permittivity of 7.5 to 10.2 by axis.", "Only the nearest neighbours are listed, so longer bonds may be left out. The host's Ni may turn high-spin beside a defect, which wasn't sought, so lower states may have been missed.", "The remaining notes are on the crystal's structure and ground state.", "The gap of a halide in r²SCAN is typically 25 to 35% too narrow, by our tests."], "caution": "Some of these results are doubtful; see the notes after them.", "structure": {"cell": {"a": 7.106, "c": 6.625}, "sites": [["Sr", "3a", 0, 0, 0], ["Ni", "3b", 0, 0, 0.5], ["F", "18h", 0.115, 0.885, 0.6614]], "relaxed_in": "r²SCAN", "starting_structure": "a measured one from the Crystallography Open Database"}, "values": {"stable_charges": null, "transition_levels": null, "formation_energy_with_fermi_level_at_valence_band_top_eV": null, "formation_energy_with_fermi_level_in_mid_gap_eV": null}, "ground_state": {"method": "r²SCAN", "program": "our DFT code", "energy_above_hull_meV_per_atom": 0, "magnetic_order": "none"}, "notes_on_the_results": {"notes": ["The band edges are HSE06's, by our DFT code, 3.9 eV apart. Aligned by the mean electrostatic potential, HSE06's valence-band top lies 1.26 eV below r²SCAN's, and its conduction-band bottom 0.69 eV above r²SCAN's, whose gap is 1.98 eV with the supercell's settings. Unless it is said below, a deep level stays put while those edges move, so its depth changes by that edge's shift.", "The defect's levels aren't settled, since at a charge of −2 a run didn't finish or didn't settle.", "The study goes on without counting those runs of the defect, so none of the numbers below is settled. As the Fermi level rises through the gap, the defect's charge goes from +1 to 0, then −1. (+1/0) lies 1.33 eV above the valence-band top and 2.61 eV below the conduction-band bottom. (0/−1) lies 3.11 eV above the valence-band top and 0.82 eV below the conduction-band bottom.", "At a charge of +1, with three unpaired electrons and 64% of the atoms' spin on one Ni, it has 6 F at 1.92 to 2.83 Å, where Sr had 12 F at 2.65 to 2.69 Å (of which 6 F are now 3.00 to 3.68 Å away), and lies 0.9 Å off the site, and 2 F atoms have moved 0.6 to 0.7 Å towards the defect's site. At a charge of 0, with two unpaired electrons and 89% of the atoms' spin on one Ni, it has 6 F at 1.97 to 2.29 Å, where Sr had 12 F at 2.65 to 2.69 Å (of which 6 F are now 2.98 to 3.66 Å away), and lies 0.9 Å off the site, and one F atom has moved 0.8 Å towards the defect's site. At a charge of −1, with five unpaired electrons and 80% of the atoms' spin on two Ni, it has 6 F at 1.90 to 2.81 Å, where Sr had 12 F at 2.65 to 2.69 Å (of which 6 F are now 3.07 to 3.71 Å away), and lies 1.0 Å off the site.", "Formation energy, not settled: 2.32 eV with the Fermi level in mid-gap (0.99 eV at the valence-band top and 1.49 eV at the conduction-band bottom), under the conditions of growth that favour the defect most, with chemical potentials, counted from the elements at 0 K, of −4.59 eV for Ni and −10.83 eV for Sr, in equilibrium with F₂ gas at 1000 K and 1 bar and solid NiF₂ from the Materials Project. Under the conditions that favour it least, it costs 0.57 eV more.", "At a charge of +1 the defect can capture an electron from the conduction-band bottom, which frees 2.61 eV. Its luminescence isn't settled, since with the atoms held the charge of 0 came out below its relaxed state, so these numbers are only for information. The relaxation is −0.06 eV within the cell, and 0.26 eV with the correction for its size, which would put the emission's peak at 2.35 eV.", "At a charge of −2 at least one starting structure didn't settle, or rearranged the whole cell, and is left out. Where Ni has a partly filled d or f shell, its levels are less sure, since r²SCAN misplaces such a shell.", "The remaining notes are on the crystal's structure and ground state.", "An estimate puts this formula's other structure higher. It rests on a stored DFT result in our DFT code's r²SCAN."], "on_the_method": {"known_error": "This sort of defect wasn't checked systematically, but donors' levels deeper than 0.1 eV were 0.4 eV from measured ones on average, and anion vacancies' 0.6 eV; formation energies were 0.5 eV off for Schottky and Frenkel pairs, nearly all in halides, and a like calculation of neutral oxygen vacancies was 0.8 eV off."}}, "run_times": {"this_property": ["Our DFT code, r²SCAN single point (8 atoms, 100 k-points): 7 s on 4 vCPUs (AMD EPYC).", "Our DFT code, HSE06 single point with band energies (8 atoms, 5×5×5 k-mesh, bands at 3 k-points): 30 s on 16 vCPUs (AMD EPYC).", "Our DFT code, r²SCAN single point with band energies (8 atoms, 176 k-points, bands at 4 k-points): 6 s on 4 vCPUs (AMD EPYC).", "Our DFT code, r²SCAN DFPT Γ-point phonons, permittivity and Born charges with their ground state (8 atoms, 160 k-points, further k-points of its own for the field's response): 22 s on 16 vCPUs (AMD EPYC).", "pydefect, finite-size charge corrections, 40 runs: 2 to 3 s each on 4 vCPUs, summing to 1.7 min.", "Its runs, timed or not, include those on the perfect crystal, and any on an element, but not those behind its hull of competing phases."]}}